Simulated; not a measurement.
{"material": "amorphous Nb₆₀La₃₄Ti₆ oxide", "family": "optical oxide films and glasses", "design": {"base": "Nb", "second": "La", "second_percent": 34, "third": "Ti", "third_percent": 6, "fourth": null, "fourth_percent": 0}, "nominal_atomic_percent": {"La": 10.86, "Nb": 19.17, "O": 68.05, "Ti": 1.92}, "method": "One cell of this glass, which learned potentials quenched from the melt and DFT then relaxed. One cell's values scatter about the glass's. Springs kept the hot anions from pairing. So fast a quench leaves more disorder than a real glass has, and the composition may really crystallise or unmix. VASP then calculated the cells in r²SCAN+rVV10 at one k-point, without spin. A cell counts as relaxed if no force is over 0.15 eV/Å. A learned potential proposes how the ions follow a strain or a field, and directions in which it slides are pinned. That can leave one cell's modulus a fifth too high. The moduli are Voigt's averages, an upper bound. Neighbours are counted within 1.32 times the cation's usual distance to its three nearest anions, and their means are over the cations. The mean bond length averages each kind of bond's median. The formation energy is from the elements' crystals and molecules, whose runs had their own cutoff and k-meshes, with no correction. The electrons' responses are plain r²SCAN's. The spectrum is of independent electrons on a finer mesh, with the empty bands raised by HSE06's shift. Tauc's line is fitted where α is 30,000 to 200,000 per cm, and no gap is given where it ends well below the cells' lowest transitions. The index is at 633 nm, from ε∞ in a finite field, with that spectrum's dispersion.", "check_against_measurements": {"summary": "Against measurements on dense films and bulk glasses of oxides and oxynitrides, this method's mean error, and its root-mean-square error in a change, were: density 1% low and 5% (45 cases); Young's modulus 18% low and 21% (29 cases); index 1% high and 3% (34 cases); dielectric constant κ 3% low and 37% (76 cases); Tauc gap 13% low and 23% (31 cases, and 1 with no value). Over amorphous materials of all sorts, they were 1% high and 2% for 50 bond lengths, and 1% high and 13% for 53 coordination numbers. No formation energy or thermal conductivity was compared.", "properties": {"density": {"bar": "met", "least_change_taken_as_resolved": "12%"}, "Young's modulus": {"bar": "missed, with an error in a change of 21% (23% among films), against a bar of 11% and 64% for predicting no change", "least_change_taken_as_resolved": "26%"}, "refractive index": {"bar": "missed, with an error in a change of 4.1% among films, against a bar of 3.5% and 19% for predicting no change", "least_change_taken_as_resolved": "7%"}, "dielectric constant κ": {"bar": "missed, with an error in a change of 37% (45% among films), against a bar of 15% and 90% for predicting no change", "least_change_taken_as_resolved": "57%"}, "Tauc gap": {"bar": "missed, with an error in a change of 23%, against a bar of 9% and 39% for predicting no change", "least_change_taken_as_resolved": "26%"}, "mean bond length": {"bar": "missed, with an error in a change of 2.7% among films, against a bar of 2% and 22% for predicting no change", "least_change_taken_as_resolved": "4%"}, "mean coordination number": {"bar": "missed, with an error in a change of 13% (15% among films), against a bar of 10% and 69% for predicting no change", "least_change_taken_as_resolved": "17%"}}}, "known_limit": "In the comparison with measurements, five of nine films with much La or Zr had a calculated κ of 1.6 to 1.8 times the measured one, though two of LaLuO₃ had a third too little. So a rise in κ that comes from adding either may not be real.", "atoms_in_the_cell": {"La": 10, "Nb": 20, "O": 69, "Ti": 2}, "density_g_per_cm3": 5.286, "youngs_modulus_gpa": 64.705, "mean_coordination": 6.469, "mean_bond_length_angstrom": 2.21, "formation_energy_ev_per_atom": -3.212, "bulk_modulus_gpa": 68.923, "shear_modulus_gpa": 24.08, "failures": [], "structure_from_the_learned_potential": {"cubic_cell_side_angstrom": 11.207, "positions_angstrom": {"La": [[4.078, 0.938, 6.703], [2.827, 1.505, 10.934], [4.141, 8.284, 6.917], [1.035, 1.596, 4.159], [6.297, 7.044, 10.117], [3.572, 4.646, 5.688], [7.494, 5.682, 2.433], [8.912, 0.54, 6.238], [9.432, 1.07, 9.96], [1.534, 6.696, 9.156]], "Nb": [[3.363, 10.763, 2.908], [10.031, 6.797, 0.404], [7.208, 3.862, 5.391], [3.707, 9.005, 10.941], [4.085, 7.532, 3.157], [1.008, 10.768, 7.616], [0.169, 4.036, 0.787], [6.749, 9.318, 3.838], [0.745, 3.151, 7.882], [9.016, 2.367, 2.759], [0.206, 9.975, 0.624], [10.176, 8.857, 3.602], [0.331, 6.285, 5.906], [6.184, 10.819, 8.946], [7.758, 7.244, 6.864], [7.384, 4.154, 8.323], [9.876, 8.784, 8.659], [5.235, 2.418, 3.482], [6.999, 0.434, 1.234], [3.736, 4.83, 0.891]], "O": [[5.93, 7.331, 3.033], [3.771, 10.688, 0.578], [8.508, 3.903, 3.843], [5.501, 10.249, 7.263], [2.805, 8.916, 2.64], [9.738, 1.455, 4.161], [7.358, 10.808, 4.568], [10.668, 8.07, 1.534], [5.66, 5.203, 0.763], [9.898, 5.251, 1.541], [7.679, 2.975, 9.801], [10.709, 3.103, 10.643], [8.884, 1.014, 1.273], [4.065, 3.086, 7.627], [3.84, 6.948, 4.901], [3.788, 2.434, 4.683], [1.286, 5.104, 4.939], [5.502, 9.3, 10.041], [7.668, 3.658, 1.16], [7.126, 1.782, 2.842], [7.984, 8.714, 8.586], [10.941, 7.309, 4.35], [4.791, 0.77, 9.152], [8.146, 6.896, 0.377], [1.601, 2.803, 6.295], [1.68, 8.971, 11.198], [2.201, 0.828, 2.193], [3.435, 5.661, 7.838], [9.991, 9.707, 10.635], [3.363, 8.205, 9.221], [4.398, 3.27, 2.109], [4.836, 9.377, 4.062], [1.981, 3.678, 9.254], [10.08, 10.657, 8.122], [0.168, 4.996, 7.472], [4.239, 3.352, 10.719], [7.086, 8.386, 5.602], [8.178, 5.755, 8.573], [6.699, 9.95, 1.956], [9.844, 9.788, 5.066], [5.852, 1.716, 0.45], [5.823, 4.668, 9.416], [8.308, 3.217, 6.878], [8.435, 8.296, 3.196], [10.413, 2.176, 8.011], [7.616, 0.602, 8.201], [10.849, 2.894, 2.312], [0.539, 0.439, 11.185], [0.345, 0.305, 6.065], [9.796, 7.596, 7.076], [7.401, 11.08, 10.688], [10.346, 7.239, 9.757], [1.614, 7.277, 6.634], [0.535, 5.766, 11.197], [2.687, 10.214, 7.039], [1.67, 1.028, 8.585], [3.29, 5.719, 10.551], [11.096, 10.28, 2.54], [2.022, 3.655, 0.987], [4.973, 0.598, 2.833], [6.099, 4.49, 6.827], [2.755, 11.198, 4.577], [4.482, 7.769, 0.796], [6.069, 7.134, 7.724], [5.835, 4.362, 4.045], [6.386, 2.157, 5.305], [0.665, 8.995, 8.435], [8.017, 5.825, 5.658], [3.329, 5.905, 2.426]], "Ti": [[3.86, 4.25, 8.952], [6.35, 3.442, 11.159]]}}, "structure_relaxed_by_dft": {"cubic_cell_side_angstrom": 11.179, "positions_angstrom": {"La": [[3.938, 0.913, 6.767], [2.865, 1.488, 10.905], [4.109, 8.231, 6.877], [0.967, 1.55, 4.08], [6.284, 7.026, 10.132], [3.643, 4.599, 5.671], [7.503, 5.706, 2.488], [8.821, 0.541, 6.173], [9.379, 1.08, 9.932], [1.508, 6.665, 9.105]], "Nb": [[3.363, 10.729, 2.885], [10.027, 6.806, 0.433], [7.295, 3.848, 5.389], [3.667, 8.961, 10.935], [4.032, 7.504, 3.132], [0.948, 10.734, 7.568], [0.192, 4.047, 0.774], [6.707, 9.254, 3.793], [0.791, 3.133, 7.823], [8.993, 2.412, 2.671], [0.187, 10.02, 0.649], [10.144, 8.839, 3.603], [0.359, 6.231, 5.839], [6.165, 10.763, 8.922], [7.722, 7.246, 6.842], [7.379, 4.165, 8.312], [9.818, 8.782, 8.67], [5.298, 2.403, 3.486], [6.955, 0.408, 1.254], [3.732, 4.82, 0.915]], "O": [[5.889, 7.299, 3.035], [3.814, 10.645, 0.586], [8.534, 3.929, 3.826], [5.43, 10.238, 7.244], [2.759, 8.887, 2.618], [9.667, 1.496, 4.115], [7.321, 10.757, 4.507], [10.65, 8.1, 1.557], [5.67, 5.182, 0.8], [9.919, 5.263, 1.578], [7.636, 2.966, 9.798], [10.629, 3.145, 10.616], [8.855, 0.972, 1.268], [4.077, 3.084, 7.651], [3.816, 6.907, 4.879], [3.918, 2.373, 4.743], [1.35, 5.083, 4.88], [5.46, 9.251, 10.027], [7.703, 3.625, 1.208], [7.132, 1.749, 2.843], [7.916, 8.786, 8.564], [10.92, 7.292, 4.329], [4.772, 0.741, 9.185], [8.142, 6.867, 0.405], [1.64, 2.778, 6.224], [1.646, 9.007, 0.011], [2.185, 0.8, 2.13], [3.471, 5.668, 7.803], [9.938, 9.704, 10.639], [3.305, 8.201, 9.21], [4.397, 3.271, 2.148], [4.781, 9.342, 4.017], [1.969, 3.684, 9.224], [10.036, 10.647, 8.098], [0.177, 4.955, 7.397], [4.261, 3.352, 10.701], [6.98, 8.356, 5.581], [8.162, 5.776, 8.561], [6.676, 9.86, 1.913], [9.763, 9.738, 5.08], [5.836, 1.736, 0.493], [5.818, 4.691, 9.415], [8.386, 3.27, 6.896], [8.406, 8.223, 3.203], [10.456, 2.134, 7.998], [7.569, 0.618, 8.169], [10.851, 2.881, 2.28], [0.518, 0.489, 11.103], [0.303, 0.297, 6.007], [9.716, 7.615, 7.082], [7.329, 11.062, 10.662], [10.299, 7.221, 9.746], [1.604, 7.248, 6.612], [0.56, 5.786, 0.004], [2.584, 10.11, 6.945], [1.77, 1.013, 8.463], [3.288, 5.695, 10.522], [11.04, 10.321, 2.574], [2.043, 3.64, 0.96], [4.989, 0.573, 2.8], [6.123, 4.46, 6.821], [2.729, 0.006, 4.536], [4.42, 7.7, 0.826], [6.052, 7.119, 7.735], [5.857, 4.332, 4.074], [6.551, 2.131, 5.278], [0.618, 8.959, 8.41], [8.009, 5.843, 5.624], [3.252, 5.868, 2.434]], "Ti": [[3.876, 4.276, 8.952], [6.352, 3.441, 11.16]]}}, "run_times": ["melt and quench on the learned potential PET-MAD-S 1.6 (with VASP's single points, to correct its pressure), 6 runs (100 to 101 atoms): 6,275 to 9,682 s each on 4 vCPUs (AMD EPYC).", "r²SCAN+rVV10 relaxation in VASP, 6 runs (100 to 101 atoms): 686 to 3,603 s each on 16 vCPUs (AMD EPYC, Intel Xeon).", "r²SCAN response to a field in VASP, 4 runs (100 atoms): 3,274 to 7,006 s each on 16 vCPUs (AMD EPYC, Intel Xeon).", "r²SCAN response to a field in VASP (again, by damped steps, as the Born charges had missed their sum rule), 2 runs (100 atoms): 3,664 to 4,976 s each on 16 vCPUs (AMD EPYC, Intel Xeon).", "r²SCAN+rVV10 force constants in VASP, 4 runs (100 atoms): 517 to 1,656 s each on 16 vCPUs (AMD EPYC).", "r²SCAN+rVV10 elastic constants in VASP, 6 runs (100 to 101 atoms): 755 to 2,667 s each on 16 vCPUs (AMD EPYC, Intel Xeon).", "HSE06 levels in VASP, 4 runs (100 atoms): 306 to 668 s each on 16 vCPUs (AMD EPYC).", "r²SCAN optical spectrum in VASP, 4 runs (100 atoms): 534 to 1,820 s each on 16 vCPUs (AMD EPYC)."]}